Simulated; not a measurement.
{"material": "amorphous Ta₄₆Ti₄₄Ni₁₀", "nominal_atomic_percent": {"Ni": 10.0, "Ta": 46.0, "Ti": 44.0}, "how_its_cells_were_made": "The learned potential PET-MAD-S 1.6 cooled 6 melts of about 100 atoms (starting temperature 2000 to 2300 K) at 16 to 53 K/ps, with its pressure corrected to DFT's, to 45% of their starting temperature, and then to 300 K in a few ps. VASP, in r²SCAN at one k-point, without spin, then relaxed each glass's atoms and volume at 0 K. So fast a quench leaves more disorder than a real glass has, and the composition may really crystallise or unmix.", "cell": "Number 6 of 6. One cell's values scatter about the glass's.", "atoms_in_the_cell": {"Ni": 10, "Ta": 46, "Ti": 44}, "structure": {"method": "A learned potential's quench, relaxed in r²SCAN by VASP.", "cubic_cell_side_angstrom": 11.971, "positions_angstrom": {"Ni": [[8.92, 8.36, 3.92], [10.71, 3.44, 1.97], [1.08, 7.63, 9.86], [2.55, 2.53, 5.01], [2.5, 4.47, 6.44], [11.68, 3.58, 11.54], [11.81, 1.21, 8.04], [3.09, 10.86, 6.56], [11.16, 5.96, 10.27], [0.9, 7.88, 0.25]], "Ta": [[9.01, 4.98, 11.2], [5.3, 5.79, 5.41], [1.67, 6.7, 2.39], [0.9, 11.83, 5.76], [4.28, 8.79, 7.12], [7.78, 10.83, 4.03], [8.3, 4.47, 1.79], [2.85, 9.34, 9.7], [0.69, 5.68, 7.73], [3.01, 0.1, 4.23], [9.62, 10.1, 1.92], [7.23, 0.19, 10.36], [1.96, 0.02, 8.47], [0.63, 1.88, 3.68], [8.19, 6.36, 5.79], [5.52, 11.41, 5.96], [7.08, 6.74, 3.26], [3.42, 7.62, 0.04], [6.64, 9.74, 8.51], [9.31, 2.5, 7.1], [5.29, 7.93, 10.06], [0.19, 1.26, 10.56], [4.07, 5.08, 10.48], [8.85, 8.58, 7.03], [7.61, 1.4, 5.14], [0.24, 11.17, 3.01], [1.26, 3.83, 1.78], [2.62, 2.69, 11.6], [11.2, 5.79, 0.99], [7.76, 9.43, 11.62], [6.95, 3.98, 7.03], [4.31, 7.16, 2.85], [5.6, 4.47, 2.75], [0.47, 4.99, 4.41], [6.59, 8.68, 5.52], [9.99, 11.57, 11.62], [1.55, 9.2, 4.55], [10.96, 7.81, 8.59], [11.53, 8.36, 2.57], [8.9, 7.31, 1.25], [9.05, 5.52, 8.4], [6.21, 3.38, 0.02], [4.64, 11.44, 9.0], [0.13, 10.34, 9.77], [4.66, 2.23, 9.67], [8.32, 11.31, 6.9]], "Ti": [[6.51, 1.3, 7.83], [1.39, 8.79, 7.33], [1.98, 3.25, 8.92], [9.46, 0.87, 2.71], [3.68, 5.0, 1.07], [3.11, 4.67, 3.96], [7.43, 11.74, 1.16], [5.25, 11.71, 2.9], [3.62, 1.59, 6.99], [6.26, 6.45, 0.43], [0.61, 10.32, 0.42], [10.55, 8.5, 11.48], [3.15, 6.66, 8.49], [6.26, 6.87, 7.77], [10.1, 3.11, 4.26], [8.17, 7.49, 9.97], [10.38, 0.63, 5.38], [10.45, 4.89, 6.25], [3.81, 2.38, 2.48], [6.42, 9.11, 2.04], [2.66, 11.82, 11.02], [11.42, 7.41, 5.68], [0.38, 2.86, 6.45], [6.91, 2.07, 2.45], [11.06, 10.62, 7.34], [2.36, 0.52, 1.55], [4.38, 4.27, 7.72], [9.72, 0.69, 9.06], [4.97, 0.91, 0.25], [11.0, 3.61, 9.16], [8.02, 2.88, 9.58], [9.28, 10.04, 9.36], [1.44, 5.37, 11.09], [10.53, 9.9, 4.83], [2.61, 6.86, 5.6], [5.12, 2.75, 5.01], [7.65, 4.12, 4.45], [9.23, 2.25, 0.06], [11.72, 1.27, 1.17], [4.37, 9.51, 4.32], [2.89, 9.72, 2.06], [6.58, 5.08, 9.76], [4.96, 10.17, 11.78], [9.97, 5.96, 3.57]]}}, "density": {"method": "The volume that VASP's r²SCAN gave after the learned potential's quench.", "known_error": "Against 31 measured amorphous metals it was 3% high on average, and its root-mean-square error in a change was 9%.", "g_per_cm3": 10.7}, "resistivity": {"method": "Calculated by the Kubo–Greenwood formula, in r²SCAN without spin, by our plane-wave PAW DFT code, at 500 eV on a shifted 3×3×3 mesh. The formula's delta function is broadened to a half-width of 0.1 eV at 1/e of its height. The conductivity is averaged over the axes. The structure is VASP's relaxed one, with no thermal motion, so the temperature enters only by the Fermi function. Spin–orbit coupling, localisation beyond the cell, and a real sample's impurities, voids and surfaces are left out.", "known_error": "It narrowly missed our bar on 93 measured amorphous metals with under 40% of Mn, Fe and Co. It was about 10% low on average, and the root-mean-square error of the logarithm was 26% (32% among films), against 53% for one constant. By a split made afterwards, the 71 that are based on transition metals give 21% against 28%, with 83% of clearly different pairs in the right order, where our bar is 85%. All ten that measure over 300 µΩ cm came out at 0.4 to 0.7 of that. Only one of the 93 held nitrogen, and none was a boride or phosphide of an early transition metal.", "cautions": ["Some of these results are doubtful; see the notes after them."], "at_300_k_microohm_cm": 150.0, "at_other_broadenings_microohm_cm": {"0.05 eV": 147.0, "0.2 eV": 149.0, "0.4 eV": 143.0}, "notes_on_the_results": {"cautions": ["In this cell, Bragg reflections are stronger than in most of our glasses, and such partial order can lower the resistivity.", "Among the checked alloys that were calculated at 100 to 200 µΩ cm, one constant did as well as this method (22%), so a small difference from another such alloy may not be real."]}}, "density_of_states": {"method": "Our sums over the same levels, in r²SCAN without spin, by our plane-wave PAW DFT code, each broadened by exp(−x²/s²) with s = 0.15 eV, and counting both spins.", "known_error": "It wasn't checked against measurements. A measured Sommerfeld coefficient is larger than the bare one, by the electrons' coupling to vibrations and spins.", "at_the_fermi_level_per_ev_and_atom": 1.1}, "run_times": ["r²SCAN ground state and Kubo–Greenwood sums in our DFT code (100 atoms): 338 s on 16 vCPUs (AMD EPYC)."]}